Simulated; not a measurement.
{"formula": "AsSe5", "space_group": "Cm", "property": "relaxed structure and formation energy", "method": {"name": "r²SCAN+rVV10", "program": "dft", "known_error": "On layered crystals in our tests, it missed measured formation enthalpies by 0.08 eV per atom and volumes by 1.9% on average. Its competing phases and elements may have used any of our builds. Put on one zero, their energies agreed within 0.13 meV per atom in nine of ten, but about one magnetic run in fifty ended in another state."}, "notes": ["A learned potential took the relaxation's first steps, and DFT finished it. No distortion of lower symmetry was looked for, except any that an order of spins or orbitals brings, so the crystal may be unstable against one.", "The hull is built from a list of measured and predicted phases of these elements, in the same method. Most of those were relaxed by a learned potential and then loosely by DFT, which in a few left the potential's cell as it was.", "The states at the Fermi level are averaged over about 0.1 eV.", "A label such as Se1 counts that element's sites, in the structure's order.", "The formation energy is relative to grey As and trigonal Se.", "Our list of phases has no other structure of this formula, so none was compared."], "structure": {"cell": {"a": 12.723, "b": 3.59, "c": 7.722, "beta": 123.43}, "sites": [["As", "2a", 0, 0, 0], ["Se", "2a", 0.1603, 0, 0.9146], ["Se", "2a", 0.3661, 0, 0.7523], ["Se", "2a", 0.4876, 0, 0.4335], ["Se", "2a", 0.6358, 0, 0.3472], ["Se", "2a", 0.8199, 0, 0.1786]], "relaxed_in": "r²SCAN+rVV10", "before_relaxation": {"source": "a calculated one from the Alexandria database", "space_group": "Cm", "cell": {"a": 12.95, "b": 3.562, "c": 8.363, "beta": 122.83}, "sites": [["As", "2a", 0, 0, 0], ["Se", "2a", 0.1652, 0, 0.9271], ["Se", "2a", 0.3759, 0, 0.7652], ["Se", "2a", 0.4908, 0, 0.4137], ["Se", "2a", 0.6394, 0, 0.338], ["Se", "2a", 0.821, 0, 0.1689]]}}, "values": {"formation_energy_eV_per_atom": 0.03, "energy_above_hull_meV_per_atom": 87, "cohesive_energy_eV_per_atom": 2.73, "band_gap_eV": 0.0, "states_at_fermi_level_per_eV_per_atom": 0.23, "unenhanced_sommerfeld_coefficient_mJ_per_K2_per_mol_of_atoms": 0.54, "density_g_per_cm3": 5.3, "volume_Å3_per_atom": 24.53, "magnetic_order": "none", "dimensions_of_bonding": 2, "is_polar": true, "nearest_neighbours_Å": {"Se–Se": 2.32, "As–Se": 2.47}, "neighbours": {"As": "5 Se (1 at 2.47, 2 at 2.49 and 2 at 2.88 Å)", "Se1": "1 As at 2.47 Å and 2 Se at 2.63 Å", "Se2": "2 As at 2.49 Å (92° apart)", "Se3": "3 Se (1 at 2.32 and 2 at 2.65 Å)", "Se4": "1 Se at 2.32 Å and 2 As at 2.88 Å", "Se5": "4 Se (2 at 2.63 and 2 at 2.65 Å)"}, "lowest_mixture_of_other_formulas": [{"formula": "Se", "share_of_atoms": 0.583}, {"formula": "As2Se3", "space_group": "P2_1/c", "share_of_atoms": 0.417, "formation_energy_eV_per_atom": -0.137, "structure_is_from": "the Materials Project"}], "energy_above_that_mixture_meV_per_atom": 87}, "notes_on_the_results": {"notes": ["Through its 5 Se, As shares edges with 2 As.", "The strongest bonds, judged by their lengths, form layers, and the shortest contact between those is Se–Se at 3.39 Å.", "No moments survive from a start with parallel spins."]}, "run_times": {"relaxation_and_ground_state": ["The learned potential PET-MAD, first guess at the structure, which DFT may not use (6 atoms): 11 s on 4 vCPUs (AMD EPYC).", "r²SCAN+rVV10 single point, 2 runs (6 atoms): 15 s (240 k-points, light settings) and 18 s (60 k-points, spin-polarised) on 4 vCPUs (AMD EPYC).", "r²SCAN+rVV10 single point (6 atoms, 240 k-points, spin-polarised, light settings): 9 s on 16 vCPUs (AMD EPYC).", "r²SCAN+rVV10 relaxation, 2 runs (6 atoms): 31 s (240 k-points, 13 steps) and 44 s (675 k-points, 9 steps) on 16 vCPUs (AMD EPYC).", "r²SCAN+rVV10 single point with band energies (6 atoms, 288 k-points, bands at 451 k-points): 19 s on 16 vCPUs (AMD EPYC).", "Together these used 30 vCPU-minutes."]}}